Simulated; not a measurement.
{"formula": "YbPtSn", "space_group": "P-62m", "property": "optical response and colour of a metal", "method": {"name": "r²SCAN", "program": "dft", "known_error": "In our tests on 21 metals, its reflectance near 633 nm missed the measured one by 4 percentage points in the median, but by 19 to 28 in copper, TiN and AuAl₂, and in an earlier test by 38 in VN."}, "notes": ["The spectrum is that of independent particles, without local fields or spin–orbit coupling. The free electrons' damping isn't calculated, but taken as 0.1 eV. The transitions between bands are smeared by 0.1 eV, and their lifetimes, which would smooth peaks and dips, are left out.", "A reflectance is a flat surface's at normal incidence, and the colour is that of its mirror reflection in daylight. They and ε are means over polarisations. The film is free-standing and has that mean ε, and the sunlight is AM1.5G. The sphere is far smaller than the wavelength, and a value for a range is a mean over photon energy. The dip is the lowest clear local minimum from 390 to 750 nm, and its place is only rough.", "Correlation, which makes the electrons of a narrow f band heavier, is left out, so the real plasma energies are probably lower. r²SCAN misplaces the f levels of Yb, so the transitions from or to them are unreliable.", "The lowest plasmon is taken as the first energy at which ε₁ rises through zero with an ε₂ under 2, or under 5 if that zero is sharp. The strongest peak of energy loss can lie far higher. Over 8 eV ε₁ often grazes zero, so the plasmon can be many eV wide, and another zero could have counted. Its energy hasn't been tested against measurement.", "The remaining notes are on the crystal's structure and ground state.", "A real form can lie above another if it is made at high pressure or temperature. DFT can also misrank two forms, as r²SCAN puts rutile above anatase, and hcp Co above bcc.", "r²SCAN binds trivalent Yb too weakly, by about 0.6 eV for each Yb atom beyond its usual error, and divalent YbCl₂ by 0.4, in our tests against measurement. It also puts Yb's filled 4f levels too high, which narrows the gap of a compound of divalent Yb or closes it."], "caution": "The crystal's structure or ground state is in some doubt; see the notes after the results.", "structure": {"cell": {"a": 7.455, "c": 4.025}, "sites": [["Yb", "3f", 0.4071, 0, 0], ["Pt", "1a", 0, 0, 0], ["Pt", "2d", "1/3", "2/3", 0.5], ["Sn", "3g", 0.7403, 0, 0.5]], "relaxed_in": "r²SCAN", "starting_structure": "a calculated one from the Materials Project"}, "values": {"unscreened_plasma_energy_of_free_electrons_eV": 3.13, "least_unscreened_plasma_energy_over_polarisations_eV": 2.84, "polarisation_of_plasmon_and_onset": "along c", "lowest_plasmon_eV": 14.42, "interband_onset_eV": null, "reflectance_percent": {"450 nm": 51, "550 nm": 43, "633 nm": 53, "650 nm": 53}, "permittivity_at_633_nm": {"ε1": -0.84, "ε2": 18}, "dip_in_reflectance": {"wavelength_nm": 400, "reflectance_percent": 40}, "interband_ε2": {"0.5 eV": 59, "0.75 eV": 53, "1 eV": 20, "1.25 eV": 15, "1.5 eV": 21, "2 eV": 17, "3 eV": 10, "5 eV": 7.8}, "plasmonic_quality_−ε1/ε2_at_633_nm": 0.05, "colour_CIELAB": {"L*": 74, "a*": 6, "b*": -3, "C*": 7}, "sunlight_absorbed_by_an_opaque_piece_percent": 46, "daylight_through_a_10_nm_film_percent": 30, "width_of_hyperbolic_range_eV": 0.0, "absorption_of_a_small_sphere_in_water_um2_per_um3": {"400 to 700 nm": 17, "700 to 1350 nm": 6.9}, "mean_interband_ε2_from_800_to_2500_nm": 31}, "ground_state": {"method": "r²SCAN", "program": "dft", "energy_above_hull_meV_per_atom": 15, "magnetic_order": "none"}, "notes_on_the_results": {"notes": ["The free electrons' plasma energy is 3.13 eV (2.8 across c and 3.6 along c). The plasmon is given for light polarised along c, where the crystal conducts best. That polarisation's ε₁ first rises through zero at 1.37 eV, but with an ε₂ of 9.0 that is too damped to count as a plasmon. The lowest zero that is sharp, or has little loss, is the plasmon at 14.42 eV.", "Up to 8 eV, the mean ε₂ of the transitions between bands has local peaks of 21 at 1.6 eV and 18 at 2.5 eV. For light polarised along c, the ε₂ of the transitions between bands is already over 1 at 0.3 eV, the lowest energy that is looked at, so no onset is given. A clear window, in which it stays under 1 just above the plasmon, is looked for only where the plasmon lies under 5 eV.", "At 633 nm, by axis, ε is −2.6 + 19i across c and 2.7 + 15i along c. Depending on the polarisation, it reflects 56% across c and 46% along c, a contrast of 9 points by the unrounded values.", "Between 0.5 and 5 eV, a small sphere of it in water absorbs with its most prominent peak at 2.23 eV, where its cross-section for each volume is 16 μm² per μm³ and ε is 2.6 + 11i for the polarisation that absorbs most. By 5 eV that cross-section has risen further, to 62. The sphere's plasmon needs ε₁ near −3.5 and a small ε₂.", "From 6.23 eV to 6.87 eV, ε₁ is negative for one polarisation and positive for another, and that is the widest of several such stretches. But to count as hyperbolic it has to be larger in size than ε₂ in both, and no such range is 0.05 eV wide. Within that stretch it comes nearest at 6.36 eV, where ε is −1.7 + 6.1i across c and 0.30 + 5.0i along c.", "The remaining notes are on the crystal's structure and ground state.", "The crystal lies 15 meV per atom above another structure of this formula, one built by analogy with a form of YPtSn, in space group Pnma.", "Spin–orbit coupling takes the ground state's density of states at the Fermi level from 1.10 to 1.98 per eV per atom. So large a change may come from a sharp peak, and is then unreliable."]}, "run_times": {"this_property": ["r²SCAN single point with independent-particle optics (9 atoms, 396 k-points, 86 empty bands): 32 min on 4 vCPUs (AMD EPYC)."]}}